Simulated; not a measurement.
{"formula": "RbNaPtS2", "space_group": "Cmc2_1", "property": "refractive index and optical absorption", "method": {"name": "r²SCAN by independent particles, moved to HSE06's gap, without excitons, local fields, phonons or spin–orbit coupling", "program": "dft", "known_error": "In our tests on 54 crystals with direct gaps over 1.2 eV, it missed the refractive index measured below the gap by 3% on average, while Abbe numbers were about a quarter too high, and absorption near the edge was often only half the measured."}, "notes": ["If p, d or f levels of Pt form a band edge, spin–orbit coupling mixes them, which can brighten a weak or forbidden transition, though not one that parity forbids.", "The onsets share the error of HSE06's gap. In our tests on nine compounds of Pd, Pt or Ir without moments, none an oxide, fluoride or chloride, HSE06 missed the measured gap by 0.3 eV on average, either way.", "Coordinates of k are in the reciprocal axes of the conventional cell.", "The remaining notes are on the crystal's structure and ground state.", "The gap in r²SCAN is typically 20 to 30% too narrow, by our tests."], "caution": "Some of these results are doubtful; see the notes after them.", "structure": {"cell": {"a": 3.626, "b": 11.325, "c": 11.67}, "sites": [["Rb", "4a", 0, 0.1684, 0], ["Na", "4a", 0, 0.4308, 0.2148], ["Pt", "4a", 0, 0.137, 0.3271], ["S", "4a", 0, 0.2761, 0.7262], ["S", "4a", 0, 0.4467, 0.9296]], "relaxed_in": "r²SCAN", "starting_structure": "a calculated one, made by putting other elements into a structure from the Materials Project or the Crystallography Open Database and relaxing it with the learned potential PET-OMat"}, "values": {"refractive_index_at_long_wavelengths": 2.28, "electronic_permittivity": 5.22, "refractive_index_at_589_nm": 2.44, "refractive_index_at_589_nm_by_polarisation": {"along a": 2.8, "along b": 2.2, "along c": 2.26}, "birefringence_at_long_wavelengths": 0.47, "birefringence_at_589_nm": 0.593, "abbe_number": null, "onset_of_direct_absorption_at_1_per_μm_eV": 3.01, "onset_above_band_gap_eV": 0.71, "onset_of_direct_absorption_at_10_per_μm_eV": 3.17, "direct_absorption_at_589_nm_per_μm": 0, "efficiency_of_an_ideal_solar_cell_0.5_μm_thick_by_direct_absorption_percent": 3.4}, "ground_state": {"method": "r²SCAN", "program": "dft", "energy_above_hull_meV_per_atom": 32, "magnetic_order": "none"}, "notes_on_the_results": {"notes": ["Every transition is moved up by 0.85 eV, which makes the least direct gap 2.93 eV, as in HSE06. The band gap in HSE06 is 2.31 eV, and without phonons nothing is absorbed between the two.", "The transition across r²SCAN's least direct gap, at a point near k = (0.2, 0.39, 0.08), is weak: its Kane energy 2|p|²/m is 0.02 eV, as a mean over polarisations (0.01 along a, 0.03 along b and 0.00 along c). The first transition at that point whose mean Kane energy is 1 eV or more lies 1.11 eV higher.", "The polarisations' onsets lie close together: their spread, from where one reaches 1 per μm to where all do, is 0.01 eV.", "Up to 10 eV, the mean ε₂, smoothed by 0.1 eV, has peaks of 8.8 at 4.3 eV and 6.2 at 6.8 eV.", "The mean index rises by 0.1436 from 656 to 486 nm, for an Abbe number of 10.0, which doesn't count, since with phonons the crystal would absorb some of that light across its indirect gap.", "Sunlight (AM1.5G) offers 8.9 mA/cm² above the band gap of 2.31 eV, of which a film 500 nm thick on a mirror, with no reflection at its front, absorbs 1.9 by direct transitions. With only the radiative loss of a perfect absorber with that gap, a film's efficiency would be 3.4%. With so indirect a gap a real film also absorbs with a phonon's help, as silicon does, and could be far more efficient.", "Spin–orbit coupling, which is left out, narrows the least direct gap by 0.07 eV, and may move the onsets by as much."]}, "run_times": {"this_property": ["HSE06 single point with band energies (10 atoms, 96 k-points, bands at 5 k-points): 19 s on 16 vCPUs (AMD EPYC).", "r²SCAN single point with independent-particle optics (10 atoms, 80 k-points, 40-point k-mesh for the optics, 103 bands, k·p interpolation between the k-points): 65 s on 4 vCPUs (Intel Xeon).", "r²SCAN single point with independent-particle optics (10 atoms, 80 k-points, 1 k-point for the optics, 28 empty bands): 27 s on 4 vCPUs (Intel Xeon).", "Together these used 11 vCPU-minutes."]}}